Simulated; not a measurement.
{"formula": "CsAgCdBr4", "space_group": "P2_1/m", "property": "spin–orbit splittings at the band edges", "method": {"name": "r²SCAN with spin–orbit coupling", "program": "dft", "known_error": "In our tests on 11 semiconductors with no atom heavier than tellurium, r²SCAN's split-off energies were typically 5% under the measured ones (in Carrier and Wei, arXiv:cond-mat/0403409), while its gaps are usually too narrow, and its spin splittings have had only one test against measurement (Sakano et al., arXiv:1205.3005)."}, "notes": ["The bands, and so the gap, were made self-consistent with spin–orbit coupling, with no atom moved.", "The crystal has an inversion, which with time reversal keeps every level twofold, so no band's spins are split.", "Coordinates of k are in the reciprocal axes of the conventional cell.", "The remaining notes are on the crystal's structure and ground state.", "r²SCAN+rVV10 puts Cu's and Ag's filled d levels too high, so such a compound's gap is typically 1 to 2 eV too narrow, and can close."], "structure": {"cell": {"a": 6.621, "b": 7.529, "c": 9.681, "beta": 105.66}, "sites": [["Cs", "2e", 0.2406, 0.25, 0.0618], ["Ag", "2e", 0.1387, 0.25, 0.511], ["Cd", "2e", 0.7823, 0.25, 0.6685], ["Br", "2e", 0.4959, 0.25, 0.4309], ["Br", "2e", 0.6684, 0.25, 0.9042], ["Br", "4f", 0.0719, -0.0045, 0.7096]], "relaxed_in": "r²SCAN+rVV10", "starting_structure": "a calculated one from the Alexandria database"}, "values": {"r²SCAN_gap_without_the_coupling_eV": 2.58, "r²SCAN_gap_with_the_coupling_eV": 2.57, "valence_top_at": "zone-boundary point k = (0, 0, 0.5)", "conduction_bottom_at": "Γ", "valence_spin_splitting_meV": 0, "valence_spin_splitting_coefficient_α_eV_Å": 0, "conduction_spin_splitting_meV": 0, "conduction_spin_splitting_coefficient_α_eV_Å": 0}, "ground_state": {"method": "r²SCAN+rVV10", "program": "dft", "energy_above_hull_meV_per_atom": 59, "magnetic_order": "none"}, "notes_on_the_results": {"notes": ["Without the coupling, neither edge is a threefold level that lies clear of the other bands, so no split-off energy is given."]}, "run_times": {"this_property": ["r²SCAN single point (14 atoms, 24 k-points): 21 s on 4 vCPUs (Intel Xeon).", "r²SCAN single point (14 atoms, 90 k-points): 7 s on 16 vCPUs (AMD EPYC).", "r²SCAN single point with band energies (14 atoms, 24 k-points, bands at 76 k-points): 21 s on 16 vCPUs (Intel Xeon).", "r²SCAN single point with band energies (14 atoms, 24 k-points, bands at 10 k-points): 23 s on 4 vCPUs (Intel Xeon).", "r²SCAN+SOC single point with band energies (14 atoms, 24 k-points, with a search for the band edges over many further k-points): 23 s on 16 vCPUs (Intel Xeon).", "Together these used 17 vCPU-minutes."]}}